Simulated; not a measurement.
{"formula": "ErCoO3", "space_group": "Pnma", "property": "Bader charges", "method": {"name": "r²SCAN+U (U = 2.3 eV on Co), with Bader's analysis of the density", "program": "our DFT code", "known_error": "In our tests on ten compounds of lanthanides with 4f in the core, our DFT code's charge on the lanthanide was 0.03 to 0.08 e higher than VASP's, and no other element's differed by more."}, "notes": ["A Bader charge is not an oxidation state: in a salt it's usually smaller, and in an alloy it also counts how the atoms share the space.", "Our own script averages the atoms' charges, and gives any maximum of the density on a bond between two like atoms of a non-metal or metalloid to those atoms.", "The remaining notes are on the crystal's structure and ground state.", "Er is calculated as trivalent, with its 4f electrons held in the core, so their moment and levels are left out. Its PAW file is pslibrary's, regenerated with an added f projector that was set by agreement with VASP.", "In a compound of low-spin Fe, Co or Ni without moments, the gap in r²SCAN+U can be too wide as well as too narrow."], "caution": "The crystal's structure or ground state is in some doubt; see the notes after the results.", "structure": {"cell": {"a": 5.401, "b": 7.308, "c": 5.083}, "sites": [["Er", "4c", 0.0734, 0.25, 0.5205], ["Co", "4a", 0, 0, 0], ["O", "4c", 0.4703, 0.25, 0.3968], ["O", "8d", 0.1981, 0.5515, 0.3081]], "relaxed_in": "r²SCAN+U (U = 2.3 eV on Co)", "starting_structure": "a measured one from the Crystallography Open Database"}, "values": {"mean_charges_e": {"Er": 2.21, "Co": 1.5, "O": -1.23}, "mean_basin_volumes_Å3": {"Er": 11.7, "Co": 7.1, "O": 10.5}}, "ground_state": {"method": "r²SCAN+U", "program": "our DFT code", "energy_above_hull_meV_per_atom": 0, "magnetic_order_without_4f_moments": "none"}, "notes_on_the_results": {"notes": ["The remaining notes are on the crystal's structure and ground state.", "Learned potentials relaxed some other structures of this formula and put them higher, and DFT didn't calculate them, so one may still be lower."]}, "run_times": {"this_property": ["Our DFT code, r²SCAN+U single point with Bader charges (20 atoms, 200 k-points): 47 s on 4 vCPUs (AMD EPYC)."]}}